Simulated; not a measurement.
{"material": "amorphous SiO₂/largely crystalline HfO₂ with an oxide layer of 50% Na and 50% Zr", "family": "dipole layers between amorphous silica and largely crystalline hafnia", "design": {"dopant": "Zr", "codopant": "Na", "share": 50}, "added_cations_1e14_per_cm2": {"Na": 3.63, "Zr": 3.63}, "method": "Learned potentials made this structure. NEP89 quenched the two films, and PET-MAD relaxed them, and then, with every mass set to 25 u, melted the middle of the stack at 5000 K, held it at 3200 K for 4.5 ps, cooled it to 1400 K in 9 ps and then to 100 K, and relaxed it. r²SCAN at 500 eV (PAW, Γ point, dipole correction) then relaxed it for up to 12 steps, towards 0.12 eV/Å. Atoms tagged 0 stayed where the potentials put them, and those tagged 2 moved as one body. The undoped stacks' and crystalline oxides' values were calculated beforehand in the DFT code, with the same PAW files. A threshold shift is the vacuum step of a blank, which is the same stack with a layer of HfO₂, less this stack's.", "check_against_measurements": "This method missed its check: for six elements, differences between mean shifts were 0.32 V off, where 0.25 was allowed and predicting no change gives 0.44. That supports a large change's direction, and not its size. The other quantities are unchecked. No measured shift was compared for Na. No measured shift was compared for Zr.", "limits": "There is no silicon channel, gate metal or fixed charge, and the layer was put at the interface by hand. The potentials have no explicit long-range electrostatics. PET-MAD's energies favour large dipoles more than r²SCAN's do, so it probably exaggerates differences between layers. The slab's free faces can set its gap. The melt's height is fixed by an assumed volume for each oxide, which the added thickness mostly repeats.", "note": "This is one small glass. Its step scatters from glass to glass by 0.6 to 1.2 V, depending on the layer, so only the mean of many is a prediction. A state's shares are as the DFT code divides it among the atoms, and another division would give other shares.", "zero_of_the_shifts": "The blank only adds HfO₂ to HfO₂, which should shift nothing, yet its vacuum step lies 0.26 ± 0.05 V from that of the stack with no layer, for an unknown cause. So the zero of these shifts is unsure by about that much, and those from the blank were mostly more negative than the measured ones.", "threshold_shift_of_all_cells_V": {"mean": -0.966, "standard_error": 0.083, "cells": 127, "mean_from_the_stack_with_no_layer": -0.701}, "r2SCAN": {"vacuum_step_hafnia_less_silica_eV": -1.996, "slab_gap_eV": 2.398, "highest_filled_state_shares": {"O": 0.93, "Si": 0.05, "Hf": 0.0, "Zr": 0.0, "Na": 0.02}, "lowest_empty_state_shares": {"O": 0.39, "Si": 0.0, "Hf": 0.61, "Zr": 0.0, "Na": 0.0}, "threshold_shift_V": 0.568, "largest_force_left_eV_per_angstrom": 0.096, "dopants": {"Na": {"effective_coordination_number": 4.49, "oxygen_bond_angstrom": 2.433, "share_of_its_oxygens_on_Si": 0.47, "share_of_its_oxygens_on_Hf": 0.42}, "Zr": {"effective_coordination_number": 4.86, "oxygen_bond_angstrom": 2.042, "share_of_its_oxygens_on_Si": 0.35, "share_of_its_oxygens_on_Hf": 0.53}}, "Si_O_Si_bridges": 44, "oxygens_on_one_Si": 8, "O_O_bonds": 0}, "structure_from_the_learned_potentials": {"cell_angstrom": [10.5, 10.5, 29.0], "elements": "O Si Si Si O O O Si O O O Si Si O Si O Si Si Si O Si O O Si O O O Si Si O O O O O Si O O Si O O Si O O O O Si O O Si O O O O Si O Si O O O Si Si O O Si O O O O O O O O O O O O O O O Hf O O O Hf O O O Hf O O Hf O Hf O O O O Hf O O O Hf O O Hf O O Hf Hf Hf O O O Hf O Hf O O O O O Hf Hf Hf Hf O O O Hf Hf O O Hf O O O Hf Hf Hf O Hf O O O Zr Na O O Zr Na Na O Na O O O O O Zr Zr O O", "tags": "001111000001101110010001101001100011101001111100110101001111100011011110122121111112121212212111211222211221211221212212121221111222122211212221111111111111111111", "positions_angstrom": [[3.377, 3.662, 6.078], [4.443, 4.417, 7.062], [7.199, 6.56, 9.24], [3.058, 2.214, 12.439], [8.528, 5.692, 12.695], [2.202, 7.889, 11.694], [4.053, 10.207, 8.527], [3.452, 9.07, 7.524], [10.32, 10.194, 5.892], [0.429, 7.787, 7.175], [9.6, 4.135, 7.39], [5.435, 0.855, 14.017], [5.213, 0.089, 9.58], [0.727, 4.237, 5.434], [4.553, 4.698, 12.399], [5.269, 1.722, 9.606], [0.77, 8.493, 11.307], [1.226, 7.245, 8.523], [0.24, 4.218, 8.508], [3.569, 3.603, 13.152], [5.361, 7.169, 7.006], [0.87, 9.965, 8.347], [9.397, 2.346, 5.401], [5.986, 9.183, 12.163], [0.556, 1.404, 10.226], [4.699, 8.564, 6.62], [7.529, 9.573, 11.603], [9.644, 3.925, 5.803], [10.428, 0.563, 9.022], [0.875, 10.026, 11.871], [9.199, 10.256, 9.694], [4.219, 6.012, 6.939], [7.773, 5.666, 8.034], [6.551, 6.678, 6.014], [0.367, 1.067, 11.788], [3.154, 2.348, 10.819], [10.221, 3.927, 9.959], [0.819, 9.331, 6.847], [4.907, 4.109, 10.938], [2.749, 7.837, 8.362], [1.814, 3.294, 6.281], [8.095, 7.834, 9.733], [9.383, 1.251, 12.399], [6.672, 1.603, 13.274], [6.044, 4.878, 12.98], [2.536, 7.03, 13.011], [6.019, 4.172, 6.67], [0.948, 5.666, 8.62], [7.888, 9.422, 9.986], [6.681, 10.07, 9.127], [9.992, 1.498, 7.768], [9.979, 7.966, 12.074], [1.41, 1.772, 5.871], [4.335, 3.028, 9.887], [2.364, 9.515, 6.396], [7.235, 5.285, 6.524], [1.186, 6.343, 13.56], [1.486, 1.866, 12.703], [0.56, 7.963, 9.813], [8.204, 2.174, 13.114], [7.353, 4.845, 11.973], [4.112, 3.984, 8.587], [5.928, 7.349, 8.534], [10.37, 1.303, 6.187], [7.07, 5.564, 10.526], [5.066, 2.014, 19.9], [1.483, 3.366, 7.879], [6.288, 7.65, 12.513], [4.985, 9.836, 11.043], [7.965, 3.351, 12.005], [3.678, 6.017, 12.465], [8.346, 4.826, 5.408], [8.949, 7.461, 14.828], [3.324, 5.437, 21.782], [10.322, 0.186, 21.778], [8.589, 1.539, 19.975], [6.822, 7.964, 21.591], [5.013, 9.456, 19.351], [1.611, 4.061, 19.876], [3.363, 8.342, 19.608], [5.14, 6.824, 19.896], [1.681, 9.312, 19.276], [4.678, 6.139, 16.112], [10.323, 3.963, 23.167], [9.976, 1.602, 17.816], [8.572, 2.669, 23.539], [3.268, 6.99, 18.142], [1.573, 1.3, 22.061], [1.122, 1.379, 15.871], [5.072, 7.922, 23.547], [3.324, 3.961, 23.164], [3.982, 1.122, 13.228], [5.075, 1.298, 22.061], [6.866, 6.86, 17.856], [1.519, 6.834, 19.986], [10.118, 9.521, 17.844], [3.322, 2.71, 21.578], [8.542, 0.19, 18.39], [1.979, 9.277, 16.404], [1.577, 5.109, 23.598], [3.323, 0.183, 21.775], [8.573, 6.555, 22.078], [1.572, 2.669, 23.532], [6.487, 4.37, 18.32], [1.659, 5.507, 18.382], [8.573, 10.366, 23.595], [10.324, 5.439, 21.786], [6.816, 8.208, 19.426], [10.322, 9.218, 23.174], [1.356, 0.22, 17.549], [10.286, 6.58, 18.074], [5.073, 2.668, 23.533], [10.316, 2.714, 21.58], [8.427, 5.548, 18.15], [5.074, 5.108, 23.597], [10.335, 8.156, 19.416], [10.314, 7.966, 21.592], [8.57, 7.923, 23.553], [1.49, 1.489, 19.796], [6.822, 2.712, 21.579], [8.743, 4.017, 19.407], [8.572, 1.302, 22.064], [6.938, 2.791, 19.454], [5.075, 6.55, 22.075], [6.824, 3.961, 23.166], [8.557, 9.309, 19.851], [7.044, 9.496, 17.745], [0.608, 4.148, 14.805], [5.227, 0.201, 17.476], [3.323, 9.217, 23.17], [6.825, 5.437, 21.783], [1.574, 10.364, 23.592], [10.454, 2.889, 19.424], [5.072, 10.364, 23.593], [1.57, 7.922, 23.545], [8.575, 5.11, 23.599], [5.038, 5.747, 17.987], [3.183, 2.636, 19.398], [6.823, 9.216, 23.173], [0.586, 3.873, 17.664], [1.573, 6.552, 22.075], [6.824, 0.184, 21.778], [3.321, 7.962, 21.59], [8.502, 6.812, 19.898], [10.5, 5.994, 15.295], [2.098, 10.33, 14.31], [8.759, 2.445, 14.596], [5.732, 9.792, 13.643], [10.232, 2.829, 15.944], [2.922, 4.264, 15.372], [0.074, 4.99, 11.796], [3.55, 4.294, 18.212], [6.653, 7.969, 15.881], [3.171, 8.029, 14.096], [9.034, 4.905, 16.343], [1.732, 6.176, 16.313], [4.706, 9.011, 16.605], [6.897, 1.484, 17.957], [3.273, 7.741, 16.071], [8.334, 7.618, 12.994], [3.348, 1.08, 17.955], [5.298, 1.037, 15.592]]}, "structure_after_r2SCAN": {"cell_angstrom": [10.5, 10.5, 29.0], "elements": "O Si Si Si O O O Si O O O Si Si O Si O Si Si Si O Si O O Si O O O Si Si O O O O O Si O O Si O O Si O O O O Si O O Si O O O O Si O Si O O O Si Si O O Si O O O O O O O O O O O O O O O Hf O O O Hf O O O Hf O O Hf O Hf O O O O Hf O O O Hf O O Hf O O Hf Hf Hf O O O Hf O Hf O O O O O Hf Hf Hf Hf O O O Hf Hf O O Hf O O O Hf Hf Hf O Hf O O O Zr Na O O Zr Na Na O Na O O O O O Zr Zr O O", "tags": "001111000001101110010001101001100011101001111100110101001111100011011110122121111112121212212111211222211221211221212212121221111222122211212221111111111111111111", "positions_angstrom": [[3.377, 3.662, 6.078], [4.443, 4.417, 7.062], [7.206, 6.575, 9.231], [3.048, 2.292, 12.399], [8.597, 5.72, 12.659], [2.24, 7.872, 11.553], [4.053, 10.207, 8.527], [3.452, 9.07, 7.524], [10.32, 10.194, 5.892], [0.429, 7.787, 7.175], [9.6, 4.135, 7.39], [5.423, 0.917, 13.922], [5.206, 0.108, 9.573], [0.727, 4.237, 5.434], [4.606, 4.75, 12.391], [5.26, 1.738, 9.635], [0.802, 8.53, 11.259], [1.226, 7.245, 8.523], [0.24, 4.218, 8.508], [3.576, 3.671, 13.122], [5.361, 7.169, 7.006], [0.87, 9.965, 8.347], [9.397, 2.346, 5.401], [5.957, 9.211, 12.15], [0.584, 1.415, 10.198], [4.699, 8.564, 6.62], [7.503, 9.602, 11.591], [9.644, 3.925, 5.803], [10.428, 0.563, 9.022], [0.984, 10.066, 11.828], [9.202, 10.269, 9.711], [4.219, 6.012, 6.939], [7.773, 5.666, 8.034], [6.551, 6.678, 6.014], [0.4, 1.086, 11.755], [3.122, 2.432, 10.788], [10.229, 3.908, 9.953], [0.819, 9.331, 6.847], [4.92, 4.15, 10.927], [2.749, 7.837, 8.362], [1.814, 3.294, 6.281], [8.086, 7.858, 9.741], [9.41, 1.237, 12.373], [6.674, 1.6, 13.144], [6.112, 4.869, 12.962], [2.576, 7.108, 12.922], [6.019, 4.172, 6.67], [0.948, 5.666, 8.62], [7.878, 9.45, 9.977], [6.675, 10.095, 9.115], [9.992, 1.498, 7.768], [10.003, 8.106, 12.079], [1.41, 1.772, 5.871], [4.342, 3.058, 9.888], [2.364, 9.515, 6.396], [7.235, 5.285, 6.524], [1.229, 6.406, 13.454], [1.48, 1.935, 12.677], [0.514, 7.966, 9.79], [8.207, 2.172, 13.029], [7.418, 4.857, 11.948], [4.112, 3.984, 8.587], [5.928, 7.349, 8.534], [10.37, 1.303, 6.187], [7.085, 5.599, 10.528], [4.947, 2.27, 19.77], [1.483, 3.366, 7.879], [6.262, 7.679, 12.491], [4.964, 9.854, 11.03], [8.016, 3.362, 11.936], [3.784, 6.102, 12.521], [8.346, 4.826, 5.408], [8.906, 7.577, 14.724], [3.202, 5.709, 21.649], [10.201, 0.458, 21.646], [8.477, 1.786, 19.844], [6.701, 8.236, 21.459], [4.902, 9.698, 19.249], [1.484, 4.316, 19.773], [3.248, 8.576, 19.472], [5.024, 7.069, 19.763], [1.572, 9.554, 19.162], [4.558, 6.348, 15.989], [10.202, 4.235, 23.035], [9.876, 1.807, 17.7], [8.45, 2.942, 23.406], [3.148, 7.199, 18.023], [1.451, 1.572, 21.929], [1.058, 1.567, 15.761], [4.95, 8.194, 23.414], [3.202, 4.234, 23.032], [3.982, 1.179, 13.132], [4.953, 1.571, 21.929], [6.753, 7.099, 17.702], [1.416, 7.091, 19.861], [10.002, 9.734, 17.733], [3.2, 2.983, 21.445], [8.424, 0.413, 18.274], [1.85, 9.466, 16.307], [1.455, 5.382, 23.466], [3.201, 0.456, 21.643], [8.451, 6.827, 21.946], [1.451, 2.941, 23.4], [6.379, 4.61, 18.194], [1.553, 5.731, 18.266], [8.452, 10.638, 23.463], [10.202, 5.711, 21.653], [6.7, 8.439, 19.287], [10.2, 9.491, 23.041], [1.247, 0.43, 17.434], [10.179, 6.788, 17.986], [4.951, 2.94, 23.401], [10.194, 2.987, 21.448], [8.309, 5.778, 17.999], [4.952, 5.38, 23.464], [10.22, 8.382, 19.29], [10.192, 8.238, 21.46], [8.449, 8.195, 23.421], [1.376, 1.734, 19.683], [6.7, 2.984, 21.446], [8.642, 4.249, 19.241], [8.451, 1.574, 21.931], [6.829, 3.033, 19.318], [4.954, 6.823, 21.942], [6.703, 4.234, 23.034], [8.432, 9.549, 19.733], [6.927, 9.722, 17.616], [0.501, 4.261, 14.639], [5.118, 0.418, 17.376], [3.202, 9.49, 23.038], [6.703, 5.71, 21.651], [1.453, 10.637, 23.46], [10.347, 3.125, 19.292], [4.95, 10.636, 23.461], [1.449, 8.195, 23.413], [8.453, 5.382, 23.467], [4.927, 5.979, 17.856], [3.068, 2.873, 19.262], [6.702, 9.489, 23.04], [0.557, 4.042, 17.535], [1.452, 6.824, 21.943], [6.702, 0.456, 21.646], [3.199, 8.234, 21.458], [8.371, 7.05, 19.76], [10.428, 6.114, 15.116], [1.997, 10.472, 14.208], [8.688, 2.484, 14.526], [5.707, 9.833, 13.631], [10.141, 2.987, 15.837], [2.824, 4.446, 15.274], [0.171, 4.878, 11.819], [3.449, 4.522, 18.094], [6.509, 8.213, 15.709], [3.096, 8.206, 13.981], [8.979, 5.061, 16.241], [1.611, 6.361, 16.195], [4.555, 9.216, 16.548], [6.783, 1.715, 17.846], [3.146, 7.941, 15.959], [8.321, 7.664, 12.885], [3.235, 1.305, 17.838], [5.271, 1.188, 15.483]]}, "run_times": ["melt and quench of 2 cells with the learned potential PET-MAD, 64 runs (162 atoms): 2,088 to 6,656 s each on 4 vCPUs (AMD EPYC, Intel Xeon).", "r²SCAN relaxation, 127 runs (162 atoms): 109 to 982 s each on 16 vCPUs (AMD EPYC, Intel Xeon).", "HSE06 single point, 4 runs (162 atoms): 477 to 1,001 s each on 16 vCPUs (AMD EPYC, Intel Xeon)."]}